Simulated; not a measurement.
{"property": "adsorption energy beyond DFT", "adsorbate": "O", "adsorbate_name": "oxygen atom", "adsorbate_formula": "O", "surface": "TiN(111), with a full layer of O in the places of the next N, and H on one O in three", "series": ["Adsorption of single atoms on TiN(111), with a full layer of O in the places of the next N, and H on one O in three, changing the element", "Adsorption of OHx on TiN(111), with a full layer of O in the places of the next N, and H on one O in three, changing the number of H", "Adsorption of O on the metals, nitrides and oxides that meet in selective deposition, changing the surface", "Adsorption of O on TiN(111), changing how the surface is ended"], "definition": "The energy of the slab with one adsorbate, less those of the relaxed clean slab and the free adsorbate, so that a negative one means binding. It has no zero-point, thermal or spin–orbit term.", "slab": "The slab was cut from the bulk crystal, with 7 atomic layers, of which 4 are Ti. The lowest 3 are held at the bulk's places. A held layer of O covers its back. Its cell has 48 Ti, 36 N, 24 O and 4 H, and one adsorbate on one side, which is 1.08 per nm².", "structures": "A value beyond DFT is from single points on r²SCAN+rVV10's lattice and structures, and not at its own minimum. The structure with the adsorbate is the lowest found in which it stays whole, from poses that learned potentials proposed. It is bonded to 3 Ti of the surface, in a hollow with no atom of the next layer beneath it. Within the slab 3 Ti–N and 2 Ti–O bonds opened.", "methods": {"RPA": "Exact exchange and the RPA's correlation on PBEsol's orbitals, with PAW, cutoffs of 570 eV for the orbitals and 200 eV for the response, and the DFT code's own corrections for that cutoff and for the mesh. It takes the whole slab, without spin, in a cell 26 Å high, with a shifted 2×2 mesh, and the free adsorbate in a box, spin-polarised, with 2 unpaired electrons. The slab has Fermi–Dirac smearing of 0.1 eV.", "the functionals": "Plane-wave PAW DFT, with a dipole correction and Gaussian smearing of 0.2 eV, extrapolated to none. r²SCAN+rVV10 relaxed the slabs at a cutoff of 570 eV with a shifted 2×2 mesh, and their energies are single points with a shifted 3×3 mesh. rev-vdW-DF2, vdW-DF2 and RPBE each relaxed the lowest structure and its references again, with no search of its own (so a looser form may be lower in it) and with the slab scaled to its own lattice, at 510 eV (570 for vdW-DF2). The free adsorbate is in a box, at Γ with 0.01 eV of smearing. The DFT code's cutoffs are the middle of a smooth edge, and its single points have its search for lower electronic states. The slab's runs have no spin, and that with the adsorbate was tested for a magnetic state."}, "known_errors": {"beyond DFT": "This sort of face and adsorbate is unchecked against measurements. In tests of convergence alone, a finer mesh or a higher response cutoff moved the RPA by 0.01 eV (1%) on average.", "the functionals": "This sort of face wasn't checked against measurements. On others r²SCAN+rVV10 mostly bound small adsorbates too strongly, with mean errors of 23% for atoms, radicals and CO on bare metals, 31% for other molecules there and 41% on bare conducting compounds. Against the RPA on its own structures, on Cu, Ru, Mo and TiN, r²SCAN+rVV10 bound molecules more strongly by 0.42 eV on average (44%, in 38 cases), and atoms and radicals by 0.45 eV (12%, in 17). rev-vdW-DF2 did so by 21% and 13%. In 70 random cases, two searches that were at least as thorough as this one differed by over 0.05 eV in five (by up to 1.2 eV, or about 50%), and in a sixth only one of them found a minimum with the molecule whole. So a lower structure is missed in a few per cent or more. In 25 cases, 1.3 to 2 times the area moved the energy by 0.02 eV on average (1%), and 0.19 at most. On ten metallic faces two more held layers moved CO's and O's energies by 0.06 eV on average (2%), and by 0.13 at most."}, "notes": ["The full, ordered layer is an idealised ending."], "adsorption_energy_eV": {"RPA": -5.38, "r²SCAN+rVV10": -6.28, "rev-vdW-DF2": -6.27, "vdW-DF2": -6.85, "RPBE": -6.19}, "agreement": "All the methods agree on the sign.", "structure": {"about": "In Å, from the slab's nearest atom, with z along the outward normal.", "cell_ang": [[10.347, 0.0, 0.0], [-5.174, 8.961, 0.0], [0.0, 0.0, 27.0]], "adsorbate": ["O -0.86 -1.50 -0.58"], "nearest_atoms_of_the_slab": ["Ti 0.00 0.00 0.00", "Ti 0.03 -2.94 -1.71", "Ti -2.56 -1.45 -1.71", "N -1.70 -2.95 -2.91", "N 0.89 -1.51 -2.95", "N -1.76 0.02 -2.95", "O 0.02 0.03 1.81", "O -0.84 -4.46 -0.71", "O -3.44 -2.96 -0.71", "O 1.73 -2.96 -0.70", "O -3.42 0.02 -0.70", "O 1.75 0.02 -0.58", "O -0.86 1.53 -0.58", "H -0.35 -0.63 2.40", "Ti -0.83 -1.44 -4.07", "Ti -2.52 -4.37 -1.70", "Ti 2.49 -1.46 -1.77", "Ti -2.51 1.43 -1.77", "N 0.90 1.56 -2.94"]}, "run_times": ["the RPA on PBEsol's orbitals, in the DFT code, 2 runs (112 to 113 atoms): 184 to 188 s each on one H200.", "the RPA on PBEsol's orbitals, in the DFT code (1 atoms): 11 s on one H100."]}